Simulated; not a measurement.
{"series": "Guests put into the same voids of amorphous TiB₂, in which only the guest changes", "guest": "Sb", "host": "amorphous TiB₂", "what": "One extra Sb atom, put in turn into each cell's roomiest void and the roomiest that lies 4.5 Å or more from that, and the lowest way that was found out of the place in which it comes to rest. That can be the site of a host atom, which it has pushed away. These are single hops, often uphill or with neighbours moving too, and not a path across the film.", "method": "Plane-wave PAW DFT in our DFT code, in neutral cells at the host's own lattice, with a Gaussian smearing of 0.1 eV and no vibrational terms. r²SCAN relaxed the atoms to about 0.025 eV/Å, and ran climbing-image elastic bands to 0.06, at the one k-point (¼, ¼, ¼) and without the program's default test that a top has only one unstable direction. Its energies are single points with a search for lower electronic states, on a shifted 2×2×2 mesh, with a smooth cutoff centred on 510 eV, and are extrapolated to no smearing. PBEsol and RPBE have the same structures, scaled to the host's volume in that functional, with no relaxation or search of their own, so a very low barrier can come out negative. They start from r²SCAN's state, or for a foreign guest from V to Ni afresh, with a moment on it.", "search": "The learned potential PET-MAD-S 1.6 let the guest fall, up to six times, to any lower state that it found within 2 Å or behind a barrier under 0.3 eV. It then pulled it in up to 16 directions until it rested in a well 2 Å or more away, and relaxed up to six of those paths. r²SCAN ran up to four of the lowest. From r²SCAN's start, another learned potential then made bands to up to 32 points around the guest, and r²SCAN ran up to three of the lowest. Where r²SCAN met a lower start, both searches proposed again from there, for up to six rounds in all. r²SCAN's lowest band from the last start that moves the guest 1.8 Å or more is given, with any that ends in a well preferred. In 1 of the voids a like guest's result pointed to a much lower path or site, so its path, or its whole structure with this guest in its place, was tried too, with more rounds from any lower start. ", "definitions": "The solution energy is the cell's with the guest, less the host's and that of an atom of the guest's element. Where the host relaxed to a lower state once the guest was taken out, that state is the reference (host_settled_by_eV). The barrier is the path's top over its start, and the top over the element is the sum of those two. Any settling of the glass along the path counts in its top and end. Where the guest's resting place includes the chief moves of a still lower state, which the same cell reached once a guest was taken out in another run, that one is the reference (host_settled_in_another_run_by_eV). An element's reference is its crystal, relaxed in each functional: rhombohedral Sb. A rate is (kT/h) exp(−barrier/kT), with that prefactor assumed, for a guest that is already at the start. It ignores the hop back, and so is no rate of diffusion. Neighbours lie within 0.45 Å of the sum of the two covalent radii. Charges and volumes are Bader's, and are null where the program warned of unstable basins at or beside the guest, and for Be, whose charges proved erratic. Moments are Hirshfeld's, and in a host that is otherwise no magnet a small one on the cell alone may be an artefact. atoms_near lists those within 3.6 Å of the guest, by their x, y and z from it in Å. band is at the one k-point, and gives each image's distance of the guest from its start in Å, and its energy in eV. Of the other bands, an unfinished one was usually stopped as too high, so its top is no saddle, and one to no well ends under 0.05 eV below its top. band's_warnings are the program's own codes. estimated_change_at_a_relaxed_volume_eV comes from the pressures and the bulk modulus, and isn't included in any value.", "lab_check": "This missed its check. It rests on three loose measurements of Cu's activation energy, with a mark of 25% on average. The last probably includes the energy of solution, and our mean top over the element is 58% under it. We found no value that we could use for amorphous Ta–N, Ta–Si–N, Ti–Si–N, W–N or a carbide. In 32 scored cases in metallic glasses the same barrier was on average 53% off, and too low in all. So these single hops' barriers and rates shouldn't be taken for those of long-range diffusion. No solution energy was checked.", "known_errors": "Sites differ, so in nitrides and carbides a case's mean solution energy has a standard error of about 0.24 eV (34% of its typical size), and its mean barrier one of 0.23 eV (18%). In other hosts those are 0.16 eV (26%) and 0.18 eV (16%). A missed path leaves a barrier too high, and a missed site leaves a solution energy too high and usually its barrier too low. A settling of the glass that no run exposed counts as binding, and leaves a solution energy too low. The later rounds of the search lowered the first round's top by over 0.1 eV in 161 of 791 voids. In 5% of hops the motion across the top is chiefly the host's, so the barrier of the guest's own step may differ. In 15 cases, a search twice as hard from another seed moved 90 solution energies by a mean of 0.24 eV (31% of their mean size): 22 down and 14 up by over 0.1 eV, and at worst by 2.0. It moved 88 barriers by a mean of 0.29 eV (22% of their mean size): 22 down and 24 up by over 0.1 eV, and at worst by 2.5. It moved those 15 cases' mean barriers by a mean of 0.16 eV (12% of their mean size). Going from the one k-point to the mesh moved 1309 barriers of voids and vacancies by a mean of 0.05 eV (5% of their mean size), and a 3×3×3 mesh then moved 16 voids' barriers by a mean of 0.02 eV (1% of their mean size). VASP's r²SCAN, on the same structures, differed from 23 barriers by a mean of 0.005 eV (0.5% of their mean size). The test of a top's order left 13 voids' barriers unchanged, 12 of them in metallic glasses. Three more, in trial cells of nitrides, gave no comparison, as the repeat found a lower start. No larger cell was tried.", "the_host": {"cells": "3 periodic cells with no surface, chosen from four or five for a low energy and no strong Bragg peak, though so small a cell can be partly ordered or demixed. Learned potentials quenched them from the melt (NEP89, under 1 GPa, at about 100 and 500 K/ps). The learned PET-MAD-S 1.6 annealed each briefly and kept whichever of 450 or more local disturbances, swaps of unlike atoms among them, lowered it, and r²SCAN relaxed it to about zero stress. Such a glass can still settle further, and a deposited film can be more porous, less pure or crystalline.", "atoms_in_a_cell": {"B": 80, "Ti": 40}, "in_r²SCAN_without_spin": {"density_g_cm3": 4.17, "one_cell's_rough_bulk_modulus_GPa": 210, "states_at_the_Fermi_level_per_eV_and_atom": 0.28, "mean_Bader_charges_e": {"B": -0.72, "Ti": 1.43}}}, "over_the_voids": {"barrier_eV": {"count": 6, "mean": {"r²SCAN": 3.34, "PBEsol": 3.59, "RPBE": 3.25}, "r²SCAN's_range": [2.39, 4.77], "r²SCAN's_standard_error": 0.37, "methods'_agreement_beyond_0.05_eV": {"on_each_member's_sign": {"agree": 6, "disagree": 0}, "on_each_pair's_order": {"agree": 11, "disagree": 0, "too_close_to_tell": 4}}}}, "voids": [{"cell": 1, "took_the_site_of_a_host_atom": "B", "barrier_eV": {"r²SCAN": 4.03, "PBEsol": 4.09, "RPBE": 3.83}, "end_over_start_eV": {"r²SCAN": 3.96, "PBEsol": 4.09, "RPBE": 3.8}, "log10_of_the_hop's_rate_per_s": {"100 °C": {"r²SCAN": -41.5, "PBEsol": -42.3, "RPBE": -38.8, "spread": 3.5}, "400 °C": {"r²SCAN": -17.0, "PBEsol": -17.5, "RPBE": -15.5, "spread": 2.0}}, "in_r²SCAN": {"start's_distance_from_the_void_Å": 1.5, "at_the_start": {"neighbours": {"B": {"count": 4, "shortest_Å": 2.43, "mean_Å": 2.5}, "Ti": {"count": 5, "shortest_Å": 2.7, "mean_Å": 2.9}}, "charge_e": 0.28, "volume_Å³": 19.0, "moment_μB": 0.0}, "host_atoms_displaced_over_1_Å_at_the_start": {"B": 6, "Ti": 1}, "estimated_change_at_a_relaxed_volume_eV": {"barrier": -0.29}, "at_the_top": {"neighbours": {"B": {"count": 2, "shortest_Å": 2.05, "mean_Å": 2.12}, "Ti": {"count": 6, "shortest_Å": 2.42, "mean_Å": 2.86}}, "charge_e": -0.23, "volume_Å³": 21.4, "moment_μB": 0.0}, "moving_most_across_the_top": "the guest", "at_the_end": {"neighbours": {"B": {"count": 3, "shortest_Å": 2.06, "mean_Å": 2.25}, "Ti": {"count": 5, "shortest_Å": 2.44, "mean_Å": 2.67}}, "charge_e": -0.27, "volume_Å³": 20.6, "moment_μB": 0.0}, "jump_Å": 2.26, "neighbours_left_behind": 6, "other_atoms_that_moved_over_1_Å": ["B 2.4"], "band": [[0.0, 0.0], [0.1, 0.34], [0.2, 2.07], [0.4, 2.64], [0.8, 2.0], [1.0, 2.99], [1.1, 2.98], [1.1, 2.92], [1.1, 3.29], [1.8, 3.96], [2.3, 3.88]], "other_bands'_tops_eV": ["4.25", "6.39", "6.58 (unfinished)", "7.55 (unfinished)"], "moved_with_spin": false, "rise_in_the_cell's_pressure_from_start_to_top_GPa": 2.16}}, {"cell": 1, "took_the_site_of_a_host_atom": "B", "doubts": ["Some of these results are doubtful; see the notes after them."], "solution_energy_eV": {"r²SCAN": 0.23, "PBEsol": -0.4, "RPBE": 0.15}, "barrier_eV": {"r²SCAN": 4.77, "PBEsol": 5.08, "RPBE": 4.64}, "top_over_the_element_eV": {"r²SCAN": 5.0, "PBEsol": 4.68, "RPBE": 4.78}, "end_over_start_eV": {"r²SCAN": 3.82, "PBEsol": 4.12, "RPBE": 3.76}, "log10_of_the_hop's_rate_per_s": {"100 °C": {"r²SCAN": -51.6, "PBEsol": -55.7, "RPBE": -49.7, "spread": 6.0}, "400 °C": {"r²SCAN": -22.6, "PBEsol": -24.9, "RPBE": -21.6, "spread": 3.3}}, "host_settled_by_eV": {"r²SCAN": 2.0}, "in_r²SCAN": {"start's_distance_from_the_void_Å": 1.4, "at_the_start": {"neighbours": {"B": {"count": 2, "shortest_Å": 2.41, "mean_Å": 2.47}, "Ti": {"count": 7, "shortest_Å": 2.81, "mean_Å": 2.98}}, "charge_e": -0.06, "volume_Å³": 21.1, "moment_μB": 0.0}, "host_atoms_displaced_over_1_Å_at_the_start": {"B": 6, "Ti": 1}, "rise_in_the_cell's_pressure_on_insertion_GPa": 1.69, "estimated_change_at_a_relaxed_volume_eV": {"solution_energy": -0.19, "barrier": -0.67}, "at_the_top": {"neighbours": {"B": {"count": 3, "shortest_Å": 2.24, "mean_Å": 2.31}, "Ti": {"count": 5, "shortest_Å": 2.49, "mean_Å": 2.68}}, "charge_e": -0.31, "volume_Å³": 20.9, "moment_μB": 0.0}, "moving_most_across_the_top": "B, 2.7 Å from the guest", "at_the_end": {"neighbours": {"B": {"count": 2, "shortest_Å": 2.28, "mean_Å": 2.31}, "Ti": {"count": 6, "shortest_Å": 2.53, "mean_Å": 2.8}}, "charge_e": -0.28, "volume_Å³": 21.4, "moment_μB": 0.0}, "jump_Å": 3.26, "neighbours_left_behind": 5, "other_atoms_that_moved_over_1_Å": ["B 3.4", "B 1.5", "B 1.2"], "band": [[0.0, 0.0], [0.1, 0.79], [0.1, 0.92], [0.2, 1.15], [0.9, 1.98], [1.8, 3.8], [2.5, 4.38], [2.8, 4.69], [3.0, 4.46], [3.2, 4.02], [3.3, 3.63]], "other_bands'_tops_eV": ["4.69", "4.70", "7.24 (unfinished)"], "proposed_paths_that_gave_no_band": 1, "moved_with_spin": false, "rise_in_the_cell's_pressure_from_start_to_top_GPa": 3.4}, "notes_on_the_results": {"doubts": ["The host settled by 2.0 eV around this guest, so its cell is no longer quite the one that other guests met."]}}, {"cell": 2, "barrier_eV": {"PBEsol": 3.13, "RPBE": 2.65}, "end_over_start_eV": {"PBEsol": 2.61, "RPBE": 2.39}, "log10_of_the_hop's_rate_per_s": {"100 °C": {"r²SCAN": -23.8, "PBEsol": -29.3, "RPBE": -22.9, "spread": 6.4}, "400 °C": {"r²SCAN": -7.2, "PBEsol": -10.3, "RPBE": -6.7, "spread": 3.6}}, "in_r²SCAN": {"start's_distance_from_the_void_Å": 0.3, "at_the_start": {"neighbours": {"B": {"count": 5, "shortest_Å": 2.32, "mean_Å": 2.51}, "Ti": {"count": 4, "shortest_Å": 2.56, "mean_Å": 2.7}}, "charge_e": 0.11, "volume_Å³": 19.0, "moment_μB": 0.0, "cell's_moment_μB": 0.4}, "host_atoms_displaced_over_1_Å_at_the_start": {}, "rise_in_the_cell's_pressure_on_insertion_GPa": 2.86, "estimated_change_at_a_relaxed_volume_eV": {"solution_energy": -0.13, "barrier": -0.26}, "at_the_top": {"neighbours": {"B": {"count": 4, "shortest_Å": 2.29, "mean_Å": 2.42}, "Ti": {"count": 5, "shortest_Å": 2.73, "mean_Å": 2.98}}, "charge_e": 0.14, "volume_Å³": 21.1, "moment_μB": 0.0}, "moving_most_across_the_top": "Ti, 2.7 Å from the guest", "at_the_end": {"neighbours": {"B": {"count": 2, "shortest_Å": 2.28, "mean_Å": 2.3}, "Ti": {"count": 6, "shortest_Å": 2.62, "mean_Å": 2.87}}, "charge_e": -0.34, "volume_Å³": 22.4, "moment_μB": 0.0}, "jump_Å": 3.9, "neighbours_left_behind": 8, "other_atoms_that_moved_over_1_Å": ["B 2.5", "Ti 2.0", "B 1.9", "Ti 1.2", "B 1.1"], "band": [[0.0, 0.0], [0.5, 0.38], [0.6, 1.1], [0.7, 1.92], [1.0, 2.18], [1.0, 2.93], [0.9, 1.87], [0.9, 2.06], [1.7, 2.76], [3.2, 2.68], [3.9, 2.41]], "band's_warnings": ["neb_end_point"], "other_bands'_tops_eV": ["3.12", "4.02 (unfinished)", "4.02 (unfinished)", "4.99 (unfinished)"], "moved_with_spin": false, "rise_in_the_cell's_pressure_from_start_to_top_GPa": 2.06}}, {"cell": 2, "barrier_eV": {"PBEsol": 3.09, "RPBE": 2.79}, "end_over_start_eV": {"PBEsol": 2.28, "RPBE": 2.19}, "log10_of_the_hop's_rate_per_s": {"100 °C": {"r²SCAN": -26.6, "PBEsol": -28.9, "RPBE": -24.8, "spread": 4.1}, "400 °C": {"r²SCAN": -8.7, "PBEsol": -10.0, "RPBE": -7.7, "spread": 2.3}}, "host_settled_in_another_run_by_eV": {"r²SCAN": 0.52}, "in_r²SCAN": {"start's_distance_from_the_void_Å": 2.2, "at_the_start": {"neighbours": {"B": {"count": 3, "shortest_Å": 2.25, "mean_Å": 2.32}, "Ti": {"count": 4, "shortest_Å": 2.67, "mean_Å": 2.82}}, "charge_e": 0.03, "volume_Å³": 20.2, "moment_μB": 0.0}, "host_atoms_displaced_over_1_Å_at_the_start": {"B": 4}, "rise_in_the_cell's_pressure_on_insertion_GPa": 3.81, "estimated_change_at_a_relaxed_volume_eV": {"solution_energy": -0.11, "barrier": -0.28}, "at_the_top": {"neighbours": {"B": {"count": 6, "shortest_Å": 2.22, "mean_Å": 2.48}, "Ti": {"count": 3, "shortest_Å": 2.52, "mean_Å": 2.71}}, "charge_e": 0.17, "volume_Å³": 20.7, "moment_μB": 0.0, "atoms_near": "B -0.23 1.73 -1.37; B -0.85 -1.84 1.07; B 1.14 1.00 -1.99; Ti 1.50 -1.71 1.09; B 2.54 0.28 0.51; B -0.29 2.58 0.35; B -2.31 -1.24 0.25; B 0.64 -2.06 -1.64; Ti -2.28 0.81 1.32; B 2.38 1.27 -0.79; Ti -1.76 0.14 -2.23; B -0.01 -3.24 0.57; B -3.34 -0.08 -0.35; B -2.09 -1.66 2.14; Ti 2.90 -1.17 -1.44; Ti 2.08 2.51 1.37"}, "moving_most_across_the_top": "the guest", "at_the_end": {"neighbours": {"B": {"count": 4, "shortest_Å": 2.21, "mean_Å": 2.29}, "Ti": {"count": 5, "shortest_Å": 2.59, "mean_Å": 2.92}}, "charge_e": 0.08, "volume_Å³": 19.5, "moment_μB": 0.0}, "jump_Å": 2.73, "neighbours_left_behind": 5, "other_atoms_that_moved_over_1_Å": ["B 1.4", "B 1.2", "Ti 1.1", "B 1.1"], "band": [[0.0, 0.0], [0.0, 0.55], [0.1, 0.42], [0.1, 1.04], [0.1, 0.87], [1.0, 2.29], [2.0, 2.75], [2.7, 2.34], [2.7, 2.41], [2.7, 2.12], [2.7, 2.07]], "other_bands'_tops_eV": ["4.18"], "proposed_paths_that_gave_no_band": 1, "moved_with_spin": false, "rise_in_the_cell's_pressure_from_start_to_top_GPa": 2.2}}, {"cell": 3, "took_the_site_of_a_host_atom": "B", "barrier_eV": {"PBEsol": 3.13, "RPBE": 3.02}, "end_over_start_eV": {"PBEsol": 2.06}, "log10_of_the_hop's_rate_per_s": {"100 °C": {"r²SCAN": -30.1, "PBEsol": -29.3, "RPBE": -27.9, "spread": 2.2}, "400 °C": {"r²SCAN": -10.7, "PBEsol": -10.3, "RPBE": -9.5, "spread": 1.2}}, "in_r²SCAN": {"start's_distance_from_the_void_Å": 2.3, "at_the_start": {"neighbours": {"B": {"count": 3, "shortest_Å": 2.41, "mean_Å": 2.51}, "Ti": {"count": 7, "shortest_Å": 2.61, "mean_Å": 2.81}}, "charge_e": -0.53, "volume_Å³": 22.4, "moment_μB": 0.0}, "host_atoms_displaced_over_1_Å_at_the_start": {"B": 5, "Ti": 1}, "rise_in_the_cell's_pressure_on_insertion_GPa": 5.01, "estimated_change_at_a_relaxed_volume_eV": {"solution_energy": -0.42, "barrier": -0.17}, "at_the_top": {"neighbours": {"B": {"count": 2, "shortest_Å": 2.29, "mean_Å": 2.44}, "Ti": {"count": 6, "shortest_Å": 2.52, "mean_Å": 2.73}}, "charge_e": -0.47, "volume_Å³": 22.1, "moment_μB": 0.0}, "moving_most_across_the_top": "the guest", "at_the_end": {"neighbours": {"B": {"count": 2, "shortest_Å": 2.23, "mean_Å": 2.34}, "Ti": {"count": 8, "shortest_Å": 2.62, "mean_Å": 2.83}}, "charge_e": -0.65, "volume_Å³": 22.1, "moment_μB": 0.0}, "jump_Å": 3.14, "neighbours_left_behind": 6, "other_atoms_that_moved_over_1_Å": ["Ti 1.8", "Ti 1.7", "B 1.5", "B 1.2", "B 1.1", "B 1.0"], "band": [[0.0, 0.0], [0.2, 1.0], [0.2, 0.43], [0.2, 1.82], [0.2, 2.2], [0.2, 1.28], [0.4, 2.39], [1.2, 3.21], [2.9, 2.35], [3.0, 1.93], [3.1, 1.75]], "other_bands'_tops_eV": ["4.20 (unfinished)", "4.42 (unfinished)", "4.63 (unfinished)"], "moved_with_spin": false, "rise_in_the_cell's_pressure_from_start_to_top_GPa": 0.95}}, {"cell": 3, "took_the_site_of_a_host_atom": "B", "doubts": ["Some of these results are doubtful; see the notes after them."], "solution_energy_eV": {"r²SCAN": 3.5, "PBEsol": 2.82, "RPBE": 3.21}, "barrier_eV": {"r²SCAN": 2.39, "PBEsol": 3.05, "RPBE": 2.55}, "top_over_the_element_eV": {"r²SCAN": 5.9, "PBEsol": 5.87, "RPBE": 5.75}, "end_over_start_eV": {"r²SCAN": 2.3, "PBEsol": 2.95, "RPBE": 2.45}, "log10_of_the_hop's_rate_per_s": {"100 °C": {"r²SCAN": -19.5, "PBEsol": -28.3, "RPBE": -21.5, "spread": 8.8}, "400 °C": {"r²SCAN": -4.8, "PBEsol": -9.7, "RPBE": -5.9, "spread": 4.9}}, "in_r²SCAN": {"start's_distance_from_the_void_Å": 0.9, "at_the_start": {"neighbours": {"B": {"count": 6, "shortest_Å": 2.25, "mean_Å": 2.48}, "Ti": {"count": 6, "shortest_Å": 2.64, "mean_Å": 2.89}}, "charge_e": 0.33, "volume_Å³": 17.3, "moment_μB": 0.0}, "host_atoms_displaced_over_1_Å_at_the_start": {"B": 2}, "rise_in_the_cell's_pressure_on_insertion_GPa": 3.61, "estimated_change_at_a_relaxed_volume_eV": {"solution_energy": -0.22, "barrier": -0.55}, "at_the_top": {"neighbours": {"B": {"count": 3, "shortest_Å": 2.27, "mean_Å": 2.33}, "Ti": {"count": 6, "shortest_Å": 2.43, "mean_Å": 2.67}}, "charge_e": -0.47, "volume_Å³": 21.2, "moment_μB": 0.0}, "moving_most_across_the_top": "B, 4.4 Å from the guest", "at_the_end": {"neighbours": {"B": {"count": 3, "shortest_Å": 2.27, "mean_Å": 2.34}, "Ti": {"count": 6, "shortest_Å": 2.44, "mean_Å": 2.67}}, "charge_e": -0.51, "volume_Å³": 21.3, "moment_μB": 0.0}, "jump_Å": 2.79, "neighbours_left_behind": 9, "other_atoms_that_moved_over_1_Å": ["B 2.6", "B 2.3", "B 1.5"], "band": [[0.0, 0.0], [0.0, 2.15], [0.1, 0.85], [0.4, 1.46], [1.3, 1.36], [1.4, 0.45], [2.3, 1.42], [2.4, 1.45], [2.6, 2.35], [2.8, 2.45], [2.8, 2.34]], "other_bands'_tops_eV": ["3.00 (unfinished)", "3.65 (unfinished)", "3.83 (unfinished)", "4.06 (unfinished)", "4.69 (unfinished)"], "moved_with_spin": false, "rise_in_the_cell's_pressure_from_start_to_top_GPa": 3.21}, "notes_on_the_results": {"doubts": ["The motion across the top is chiefly that of other atoms, so the barrier of the hopping atom's own step may differ."]}}], "run_times": ["a search for paths on the learned potential PET-MAD-S 1.6 (121 atoms): 7,493 s on 16 vCPUs (AMD EPYC).", "r²SCAN relaxations and elastic bands in our DFT code, for a guest in a void, 16 runs (121 atoms): 9 to 81 s each on one H100.", "searches for saddles and their ends with a learned potential, and not DFT, 6 runs (121 atoms): 4 to 95 s each on one shared H100.", "a search for paths on the learned potential PET-MAD-S 1.6, 3 runs (121 atoms): 1,664 to 1,996 s each on 4 vCPUs (AMD EPYC).", "searches for lower electronic states, and single points in r²SCAN, PBEsol and RPBE, in our DFT code, 9 runs (120 to 121 atoms): 27 to 67 s each on one H100.", "r²SCAN relaxation of an element's crystal in our DFT code (2 atoms): 18 s on 8 vCPUs (AMD EPYC).", "PBEsol relaxation of an element's crystal in our DFT code (2 atoms): 12 s on 8 vCPUs (AMD EPYC).", "RPBE relaxation of an element's crystal in our DFT code (2 atoms): 16 s on 8 vCPUs (AMD EPYC).", "searches for lower electronic states, and single points in r²SCAN, PBEsol and RPBE, in our DFT code, 2 runs (120 atoms): 23 to 28 s each on one H200."]}